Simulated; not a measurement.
{"formula": "Cu2SF", "space_group": "R-3m", "property": "plasma frequency and Fermi velocity", "method": {"name": "r²SCAN", "program": "The DFT code and BoltzTraP2 26.3.1", "known_error": "In our tests on 28 metals, its plasma frequencies missed the measured ones by 13% in the median and were mostly too high, most of all in the magnets Fe and FeSn, at 1.7 and 2.6 times the measured."}, "notes": ["BoltzTraP2 interpolated the bands from 396 irreducible k-points. The sums over the Fermi surface are at 300 K, without spin–orbit coupling. The plasma frequency is Drude's, unscreened. All electrons are taken to have one mean free path λ, which isn't calculated. Correlations that make electrons heavier are left out."], "structure": {"cell": {"a": 3.66, "c": 16.957}, "sites": [["Cu", "6c", 0, 0, 0.3878], ["S", "3a", 0, 0, 0], ["F", "3b", 0, 0, 0.5]], "relaxed_in": "r²SCAN", "starting_structure": "a calculated one from the Alexandria database"}, "values": {"plasma_frequency_eV": 3.29, "rms_fermi_velocity_1e5_m_per_s": 3.32, "resistivity_times_mean_free_path_1e-16_ohm_m2": 15.9, "lowest_plasma_frequency_eV": 2.32, "highest_plasma_frequency_eV": 3.68, "resistivity_times_mean_free_path_along_best_axis_1e-16_ohm_m2": 13.1, "resistivity_times_mean_free_path_along_worst_axis_1e-16_ohm_m2": 27.4}, "ground_state": {"method": "r²SCAN", "program": "dft", "energy_above_hull_meV_per_atom": 144, "magnetic_order": "none"}, "notes_on_the_results": {"notes": ["The plasma frequency is 3.68 eV in the ab plane and 2.32 along c, with a root mean square of 3.29. On their own k-mesh, these sums have 0.62 states per eV and atom at the Fermi level.", "The resistivity times λ is 13.1 × 10⁻¹⁶ Ω m² in the ab plane and 27.4 along c, with a harmonic mean of 15.9.", "The remaining notes are on the crystal's structure and ground state.", "Another structure of this formula, one from Alexandria in space group Imma, lies 62 meV per atom below the crystal."]}, "run_times": {"this_property": ["r²SCAN single point with band energies, 3 runs (4 atoms, 864 k-points): from 11 s (bands at 320 k-points) to 13 s (bands at 396 k-points) on 4 vCPUs (Intel Xeon), summing to 36 s.", "BoltzTraP2, band interpolation and Boltzmann transport, 2 runs (4 atoms, 3 bands): 2 s (132 irreducible k-points) and 3 s (396 irreducible k-points) on 4 vCPUs (AMD EPYC).", "Together these used 2.7 vCPU-minutes."]}}